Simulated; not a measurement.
{"kind": "a ferroelectric domain wall's energy and its barrier to moving", "material": "BN", "phase": "wurtzite (P6₃mc), whose non-polar parent has flat hexagonal layers. That phase is assumed, and needn't be the stable one, nor switch in practice", "condition": "a bulk crystal strained across its polar axis, by −4% in both directions, with c relaxed, as in a film", "wall": "180° wall on (21-30), an IDB* with a kink every 2½ cells, whose step moves those kinks", "method": "Plane-wave PAW DFT at 0 K, with no applied field and no zero-point energy, in our DFT code, whose builds are named with the runs below. The main method is r²SCAN+rVV10, on whose forces the structures were relaxed. The periodic cell has 108 sites and two walls, and is 22 Å long. Its first two vectors are the single domain's, and its third was free, under that domain's own stress, so that the energies are enthalpies. The two domains were joined at a plane and relaxed, from 3 starts. The learned potential PET-MAD then relaxed 15 shaken or shifted copies of one wall, and found no other low form that passed our tests. The step is a climbing elastic band of 7 images, on which one wall moves by 0.80 Å to its next like place, everywhere at once. PET-MAD relaxed 4 starting paths, and DFT 2 of them, with steps that the potential proposed. All that was done again in r²SCAN and PBEsol, each from its own relaxed crystal. The values in LDA and HSE06 are single points on the main method's structures, stretched to each one's own lattice, which tend to agree better than separate relaxations would. Our DFT code's energies are on a 5×3×1 k-mesh through Γ, where the relaxations had it shifted, at a cutoff of 540 eV (510 in HSE06). Its search for lower electronic states was on for each of those points, which were closed shells, without spin. A real wall moves far more easily, by small nuclei and with the help of heat.", "numerical_checks": "In a few early wurtzites and PbTiO₃, VASP's wall energies and barriers on the same structures lay within 3% of these. In 19 walls a search three times as wide changed no energy by over 0.1%, and lowered no barrier by over 3.4 mJ/m² (7%). In short cells of 17 wurtzites and PbTiO₃ the RPA's wall energies lay 3 to 14% over r²SCAN's, and its barriers within 9%. In AgI, CuI and CuBr its energies were 25 to 290% higher, and its barriers up to 41%. In nine fluorites its energies lay within 3%, but for the Pbca wall's, which were about 10 mJ/m² (35 to 71%) lower, and its barriers were up to 54% higher. In longer cells GaN's values moved by under 1%, and the energy and barrier of PbTiO₃'s 90° wall by 1.5 and 11%.", "series": ["The 180° wall on (21-30), an IDB* with a kink every 2½ cells, whose step moves those kinks, in bulk BN that is strained across its polar axis, changing the biaxial strain"], "lab_check": "No measured barrier or binding energy was found, nor any directly measured wall energy, so those are unchecked. The main method met five of six marks on walls' structure and gap, which were set beforehand. At GaN's (10-10) wall one domain's Ga layers lie 7.5 pm along c from the other's N layers, against a measured 8 ± 1 (7% less), and the wall expands by 4.7 pm, against 0 ± 4, which is the miss (1.7% of the planes' spacing; Labat et al., doi:10.1021/acsnano.5b03857). That plane is lower than (11-20), as is seen. The gap there is unchanged within 0.4%, where luminescence suggests a fall of 0.55% (arXiv:1607.04036). That met its mark only barely, so small changes of a gap shouldn't be trusted. In GaN with 31% Sc, the steps between facing columns are 2% larger for the metals, and 15% smaller for N, than those imaged in a film that its authors modelled at that share (arXiv:2312.08645).", "wall_energy_mJ_per_m2": {"r²SCAN+rVV10": 1108.7, "r²SCAN": 1077.6, "PBEsol": 1107.8, "LDA": 1172.4, "HSE06": 1110.7}, "barrier_to_one_step_mJ_per_m2": {"r²SCAN+rVV10": 692.7, "r²SCAN": 689.4, "PBEsol": 696.5, "LDA": 731.9, "HSE06": 734.1}, "agreement": "The methods agree on the sign of the wall's energy, and span 8% of the largest value. The methods agree on the sign of the barrier, and span 6% of the largest value.", "frame": "The wall lies in the xy plane, with the domain A above it and B below, and a step moves it upwards, so that B grows. From the non-polar parent, A's cations are shifted against its anions towards +x, and B's towards −x, and at a 90° wall both towards +z as well. A row is a line of atoms along x.", "in_r²SCAN+rVV10": {"single_domain": {"lattice_Å": {"a": 2.44, "c": 4.223}, "tensile_stress_GPa": {"a": -53.6, "c": -0.1}, "change_of_polarisation_as_the_wall_passes_by_Berry_phases_µC_per_cm2": 456.2}, "expansion_across_the_wall_pm": 2, "offset_of_A's_cation_lattice_from_B's_along_x_and_y_pm": [69, 0], "rows_across_the_wall": {"columns": "element, height above the wall (Å), shift along x (Å) from the middle of its three anions in the basal plane and the two along c", "rows": ["B -5.1 -0.537", "B -4.5 -0.536", "B -4.3 -0.536", "B -3.7 -0.535", "B -3.5 -0.538", "B -2.9 -0.536", "B -2.7 -0.538", "B -2.1 -0.543", "B -1.9 -0.545", "B -1.3 -0.549", "B -1.1 -0.463", "B -0.5 -0.468", "B -0.3 -0.470", "B 0.3 0.470", "B 0.5 0.468", "B 1.1 0.463", "B 1.3 0.549", "B 1.9 0.545", "B 2.1 0.543", "B 2.7 0.538", "B 2.9 0.536", "B 3.5 0.538", "B 3.7 0.535", "B 4.3 0.536", "B 4.5 0.536", "B 5.1 0.536", "B 5.3 0.536"]}, "bonds_and_charges": {"about": "An ion's neighbours are the counter-ions within 1.27 times the mean of its three shortest bonds.", "in_a_domain": {"B": {"ions_by_number_of_neighbours": {"4": 2}, "shortest_mean_longest_bond_Å": [1.507, 1.524, 1.575], "least_and_most_Bader_charge": [2.28, 2.29]}, "N": {"least_and_most_Bader_charge": [-2.28, -2.28]}}, "within_2.9_Å_of_the_wall": {"B": {"ions_by_number_of_neighbours": {"4": 14}, "shortest_mean_longest_bond_Å": [1.475, 1.516, 1.577], "least_and_most_Bader_charge": [2.28, 2.31]}, "N": {"least_and_most_Bader_charge": [-2.31, -2.28]}}, "the_same_at_the_top_of_the_step": {"B": {"ions_by_number_of_neighbours": {"3": 1, "4": 13}, "shortest_mean_longest_bond_Å": [1.439, 1.512, 1.611], "least_and_most_Bader_charge": [2.28, 2.32]}, "N": {"least_and_most_Bader_charge": [-2.34, -2.26]}}}, "step": {"wall's_area_in_the_cell_Å2": 27.3, "images'_energies_meV": [0, 493, 1179, 907, 1179, 635, 47, 1, 0], "share_of_the_step's_dipole_by_formal_charges": [0.0, 0.12, 0.32, 0.49, 0.68, 0.85, 0.97, 1.0, 1.0], "furthest_move": "B, by 0.69 Å", "order": "The cell's 2 moving rows go one after another."}}, "in_r²SCAN": {"lattice_Å": {"a": 2.442, "c": 4.226}, "tensile_stress_GPa": {"a": -53.2, "c": -0.1}, "change_of_polarisation_as_the_wall_passes_by_Berry_phases_µC_per_cm2": 455.0}, "in_PBEsol": {"lattice_Å": {"a": 2.439, "c": 4.224}, "tensile_stress_GPa": {"a": -51.9, "c": 0.0}, "change_of_polarisation_as_the_wall_passes_by_Berry_phases_µC_per_cm2": 458.7}, "band_edges": {"about": "On the k-mesh, with the potentials lined up in the middles of the domains.", "r²SCAN+rVV10": {"gap_of_a_single_domain_eV": 5.327, "gap_of_the_cell_with_walls_eV": 5.39, "shifts_of_its_valence_and_conduction_edges_eV": [-0.02, 0.05]}, "HSE06": {"gap_of_a_single_domain_eV": 6.154, "gap_of_the_cell_with_walls_eV": 6.224, "shifts_of_its_valence_and_conduction_edges_eV": [-0.02, 0.05]}}, "structure_in_r²SCAN+rVV10": {"about": "The atoms within 5.5 Å of the plane where the domains were joined, in Å.", "cell": [[4.223, 0.0, 0.0], [0.0, 6.456, 0.0], [0.0, 2.305, 21.6]], "atoms": ["B -0.426 4.612 -5.333", "N 2.222 4.612 -5.333", "B 1.686 -0.461 -5.066", "N 0.111 -0.461 -5.067", "B -0.425 2.305 -4.535", "N 2.222 2.306 -4.534", "B 1.686 3.690 -4.268", "N 0.111 3.689 -4.269", "B -0.425 -0.001 -3.734", "N 2.222 0.000 -3.734", "B 1.686 1.385 -3.470", "N 0.111 1.385 -3.471", "B -0.424 4.149 -2.937", "N 2.222 4.149 -2.937", "B 1.686 5.532 -2.670", "N 0.109 5.532 -2.670", "B -0.426 1.845 -2.134", "N 2.230 1.848 -2.136", "B 1.685 3.224 -1.868", "N 0.118 3.221 -1.870", "B -0.430 6.000 -1.328", "N 2.235 5.998 -1.332", "B 1.686 0.910 -1.113", "N 0.118 0.910 -1.109", "B -0.428 3.718 -0.568", "N 2.235 3.713 -0.568", "B 1.685 5.057 -0.306", "N 0.124 5.061 -0.305", "B 0.263 1.399 0.307", "N 1.824 1.394 0.306", "B 2.376 2.738 0.568", "N -0.287 2.742 0.569", "B 0.262 5.546 1.114", "N 1.830 5.546 1.110", "B 2.378 0.456 1.329", "N -0.287 0.457 1.333", "B 0.263 3.232 1.869", "N 1.830 3.234 1.871", "B 2.374 4.611 2.135", "N -0.282 4.608 2.137", "B 0.262 0.923 2.671", "N 1.839 0.924 2.671", "B 2.372 2.306 2.938", "N -0.274 2.307 2.938", "B 0.262 5.071 3.471", "N 1.837 5.071 3.472", "B 2.373 6.456 3.735", "N -0.274 6.455 3.734", "B 0.262 2.766 4.269", "N 1.837 2.767 4.269", "B 2.373 4.150 4.536", "N -0.274 4.150 4.535", "B 0.262 6.917 5.067", "N 1.837 6.917 5.068", "B 2.374 1.844 5.333", "N -0.274 1.844 5.333"]}, "run_times": ["r²SCAN+rVV10 relaxation of the unit cell in our DFT code, with starts or steps proposed by the learned potential PET-MAD, and its Berry phases, 2 runs (4 atoms): 35 to 44 s each on 8 vCPUs (AMD EPYC).", "r²SCAN+rVV10 relaxations and elastic bands of a clean wall in our DFT code, with starts or steps proposed by the learned potential PET-MAD (108 atoms): 823 s on 16 vCPUs (AMD EPYC).", "r²SCAN+rVV10 single points in our DFT code, with a search for lower electronic states (108 atoms): 70 s on 16 vCPUs (AMD EPYC).", "LDA relaxation of the unit cell in our DFT code, with starts or steps proposed by the learned potential PET-MAD, and its Berry phases, 2 runs (4 atoms): 23 to 32 s each on 8 vCPUs (AMD EPYC).", "LDA single points in our DFT code, with a search for lower electronic states (108 atoms): 31 s on 16 vCPUs (AMD EPYC).", "HSE06 relaxation of the unit cell in our DFT code, with starts or steps proposed by the learned potential PET-MAD, 2 runs (4 atoms): 23 to 28 s each on 8 vCPUs (AMD EPYC).", "HSE06 single points in our DFT code, with a search for lower electronic states (108 atoms): 23 s on one H200.", "r²SCAN relaxation of the unit cell in our DFT code, with starts or steps proposed by the learned potential PET-MAD, and its Berry phases, 2 runs (4 atoms): 24 to 27 s each on 8 vCPUs (AMD EPYC).", "r²SCAN relaxations and elastic bands of a clean wall in our DFT code, with starts or steps proposed by the learned potential PET-MAD (108 atoms): 1,217 s on 16 vCPUs (AMD EPYC).", "r²SCAN single points in our DFT code, with a search for lower electronic states (108 atoms): 30 s on 16 vCPUs (AMD EPYC).", "PBEsol relaxation of the unit cell in our DFT code, with starts or steps proposed by the learned potential PET-MAD, and its Berry phases, 2 runs (4 atoms): 21 to 46 s each on 8 vCPUs (AMD EPYC).", "PBEsol relaxations and elastic bands of a clean wall in our DFT code, with starts or steps proposed by the learned potential PET-MAD (108 atoms): 681 s on 16 vCPUs (AMD EPYC).", "PBEsol single points in our DFT code, with a search for lower electronic states (108 atoms): 34 s on 16 vCPUs (AMD EPYC)."]}